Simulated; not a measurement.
{"material": "amorphous SiTiO₄ on GaN", "family": "amorphous insulators on GaN and silicon carbide", "design": {"channel": "GaN", "host": "Si", "guest": "Ti", "share": 0.5, "nitrogen": 0}, "what": "one cell of amorphous SiTiO₄", "formula": "Ti18O72Si18", "method": "Quenched from the melt with the learned potential PET-MAD, which also gave the vibrations, and relaxed with its cell in r²SCAN (our DFT code). The gap with vibrations is from one snapshot, so its difference from the gap at rest is noisy. A gap is at Γ. It passes over one filled level for every 20 anions, and up to as many empty ones that are spread over fewer than ten atoms. The optical permittivity is from r²SCAN in VASP.", "check_against_measurements": {"summary": "Barriers for holes were compared with 18 photoemission values from three groups, mostly of simple oxides on GaN. A change of insulator within one group's values was 0.63 eV off, against 1.03 eV for predicting no change, but among the metal oxides alone it was hardly better than predicting no change. Barriers for electrons failed the same check (1.6 eV off, no better than no change), and oxynitrides, the interface's own dipole and the other properties are unchecked.", "properties": {"barrier for holes": {"bar": "missed, with an error in a change of 0.63 eV, where 0.5 was allowed and predicting no change gives 1.03", "least_change_taken_as_resolved": "0.65 eV"}}, "failed": {"barrier for electrons": "an error in a change of 1.63 eV, against a bar of 0.50 and 1.60 for predicting no change"}}, "known_limit": "Against 12 measured cases on GaN and SiC, ten of this method's conduction edges were within about 0.8 eV, as often high as low. MgO's was about 3 eV too low, and that of an oxide of Al and Ti 1.5 eV too high. So a change in the barrier for electrons between insulators was no better than predicting none.", "caveats": ["By our own rule, a cell is partly crystallised if its cations' strongest Bragg peak is over half a perfect crystal's. Glassy ones have 0.15 to 0.4 of it, and some lie between.", "The hybrid's gaps of these glasses can miss those of real films by about 2 eV either way. Silica's is 9.9 eV against a measured 8.9 (Afanas'ev and Stesmans, 2000), and MgO's barriers on GaN are 2.3 eV for holes and 0.1 for electrons, against a measured 1.2 and 2.8 (Supardan and colleagues, 2019)."], "quench_ps": 13.8, "partly_crystallised": false, "density_g_cm3": 2.256, "optical_permittivity_zz": 2.708, "gap_ev": {"r2scan": 4.262, "hse06": 5.479, "dielectric_dependent_pbe0": 7.51, "dielectric_dependent_pbe0_with_vibrations": 7.221}, "cations": {"Si": {"anions_around": 4.0, "median_bond_angstrom": 1.626}, "Ti": {"anions_around": 4.278, "median_bond_angstrom": 1.817}}, "largest_force_left_ev_angstrom": 0.063, "structure_from_learned_potential": {"lattice_angstrom": [[12.212, 0.0, 0.0], [0.0, 12.212, 0.0], [0.0, 0.0, 12.212]], "sites_fractional": [["Si", 0.5392, 0.172, 0.4263], ["O", 0.7638, 0.7257, 0.9046], ["O", 0.8576, 0.7673, 0.6569], ["Si", 0.9369, 0.321, 0.8003], ["O", 0.8857, 0.0289, 0.3451], ["O", 0.0194, 0.2494, 0.2388], ["O", 0.9311, 0.5568, 0.2876], ["Ti", 0.3378, 0.6664, 0.5058], ["O", 0.5815, 0.29, 0.4699], ["O", 0.1347, 0.4259, 0.3082], ["O", 0.4844, 0.0958, 0.5196], ["O", 0.2352, 0.4246, 0.9219], ["O", 0.2647, 0.2254, 0.5378], ["O", 0.8437, 0.3879, 0.1577], ["Ti", 0.6669, 0.211, 0.0814], ["Si", 0.1885, 0.3158, 0.8592], ["Ti", 0.0396, 0.6611, 0.912], ["O", 0.8628, 0.2091, 0.7978], ["Si", 0.6552, 0.855, 0.1326], ["Ti", 0.4276, 0.2623, 0.2111], ["O", 0.4564, 0.2548, 0.8891], ["Si", 0.3671, 0.1773, 0.9533], ["Ti", 0.808, 0.8973, 0.6045], ["O", 0.05, 0.8858, 0.3934], ["O", 0.612, 0.1024, 0.999], ["O", 0.6034, 0.1445, 0.7659], ["O", 0.6148, 0.3529, 0.7703], ["Ti", 0.0406, 0.5164, 0.3769], ["O", 0.855, 0.4114, 0.8541], ["O", 0.8151, 0.2818, 0.3662], ["O", 0.1682, 0.3497, 0.1179], ["O", 0.0761, 0.0947, 0.4393], ["Si", 0.1962, 0.7515, 0.7128], ["Si", 0.6019, 0.6472, 0.2679], ["O", 0.5585, 0.8978, 0.0519], ["Ti", 0.5476, 0.9865, 0.9341], ["O", 0.9631, 0.3616, 0.6765], ["O", 0.9615, 0.7698, 0.9802], ["O", 0.4813, 0.5972, 0.2558], ["Ti", 0.1191, 0.7817, 0.4748], ["Si", 0.8352, 0.7455, 0.0139], ["O", 0.3779, 0.9362, 0.6101], ["Si", 0.5254, 0.2541, 0.7745], ["Ti", 0.7528, 0.1351, 0.7265], ["Ti", 0.3429, 0.9717, 0.7505], ["Ti", 0.7309, 0.2846, 0.4871], ["O", 0.0543, 0.3097, 0.8624], ["Si", 0.8663, 0.6428, 0.7019], ["O", 0.2452, 0.8651, 0.764], ["O", 0.9868, 0.4212, 0.4749], ["Ti", 0.7067, 0.41, 0.8745], ["Ti", 0.7383, 0.9983, 0.3509], ["Si", 0.3056, 0.2289, 0.6651], ["O", 0.6923, 0.5509, 0.2548], ["Ti", 0.8238, 0.5314, 0.1903], ["O", 0.2897, 0.107, 0.7161], ["O", 0.7871, 0.1651, 0.158], ["O", 0.449, 0.1755, 0.3303], ["O", 0.6573, 0.9203, 0.8533], ["O", 0.4729, 0.9031, 0.7978], ["O", 0.9445, 0.6229, 0.8072], ["O", 0.266, 0.7836, 0.4514], ["O", 0.8358, 0.6311, 0.0823], ["O", 0.3017, 0.0238, 0.4249], ["O", 0.1522, 0.6942, 0.824], ["O", 0.7615, 0.1796, 0.5881], ["O", 0.6477, 0.5412, 0.9156], ["O", 0.2249, 0.2262, 0.2946], ["O", 0.6257, 0.7112, 0.3824], ["O", 0.2746, 0.6669, 0.644], ["Ti", 0.8717, 0.263, 0.2321], ["O", 0.9131, 0.5668, 0.6053], ["O", 0.5774, 0.7186, 0.8038], ["O", 0.6722, 0.9382, 0.2351], ["O", 0.0867, 0.565, 0.0173], ["O", 0.6564, 0.1168, 0.388], ["O", 0.1033, 0.7883, 0.6231], ["O", 0.3962, 0.051, 0.9136], ["O", 0.6938, 0.3198, 0.9859], ["O", 0.289, 0.5504, 0.1614], ["O", 0.4904, 0.9024, 0.4299], ["O", 0.7935, 0.9955, 0.7122], ["O", 0.2426, 0.2093, 0.9188], ["O", 0.7271, 0.8999, 0.4647], ["O", 0.6174, 0.735, 0.1707], ["O", 0.6343, 0.8476, 0.64], ["Si", 0.5892, 0.8455, 0.7661], ["Si", 0.6799, 0.6457, 0.8426], ["O", 0.393, 0.3978, 0.2592], ["O", 0.7439, 0.5995, 0.7345], ["O", 0.5696, 0.2717, 0.1745], ["O", 0.9258, 0.9648, 0.5437], ["Si", 0.9855, 0.9969, 0.429], ["O", 0.7846, 0.403, 0.5572], ["Si", 0.41, 0.9879, 0.494], ["Si", 0.1361, 0.3111, 0.2405], ["Ti", 0.2163, 0.1444, 0.4233], ["Si", 0.9108, 0.4367, 0.5814], ["O", 0.476, 0.7053, 0.5373], ["O", 0.3263, 0.5643, 0.392], ["O", 0.7767, 0.8444, 0.0789], ["O", 0.0895, 0.644, 0.4341], ["Si", 0.3683, 0.5288, 0.2688], ["O", 0.3782, 0.1979, 0.0841], ["O", 0.229, 0.3144, 0.7322], ["Ti", 0.5795, 0.8013, 0.4906], ["Ti", 0.2017, 0.4803, 0.0574], ["O", 0.4343, 0.2638, 0.6777]]}, "structure_after_r2scan": {"lattice_angstrom": [[12.141, 0.062, -0.344], [0.062, 12.547, -0.226], [-0.344, -0.226, 12.188]], "sites_fractional": [["Si", 0.5377, 0.1664, 0.4192], ["O", 0.7664, 0.7205, 0.9099], ["O", 0.8577, 0.7679, 0.6607], ["Si", 0.9328, 0.3271, 0.8018], ["O", 0.8771, 0.0087, 0.3454], ["O", 0.0133, 0.2613, 0.2402], ["O", 0.9462, 0.5616, 0.2979], ["Ti", 0.3374, 0.6674, 0.5119], ["O", 0.5793, 0.2831, 0.4648], ["O", 0.1432, 0.4204, 0.3236], ["O", 0.4841, 0.0969, 0.511], ["O", 0.2394, 0.417, 0.9288], ["O", 0.2478, 0.2196, 0.5348], ["O", 0.837, 0.3992, 0.1625], ["Ti", 0.6647, 0.217, 0.0722], ["Si", 0.1881, 0.3132, 0.8596], ["Ti", 0.0475, 0.6699, 0.9141], ["O", 0.8625, 0.2163, 0.7947], ["Si", 0.6523, 0.8441, 0.1338], ["Ti", 0.4414, 0.2659, 0.2068], ["O", 0.458, 0.2502, 0.8803], ["Si", 0.3728, 0.1772, 0.9447], ["Ti", 0.8112, 0.8973, 0.6096], ["O", 0.0415, 0.8684, 0.3963], ["O", 0.6114, 0.1011, 0.9962], ["O", 0.6065, 0.1519, 0.753], ["O", 0.6056, 0.3558, 0.7661], ["Ti", 0.0505, 0.5099, 0.3923], ["O", 0.8496, 0.4124, 0.859], ["O", 0.8086, 0.2751, 0.3608], ["O", 0.1595, 0.3545, 0.1239], ["O", 0.0695, 0.0775, 0.4347], ["Si", 0.2011, 0.7595, 0.7191], ["Si", 0.6025, 0.649, 0.2673], ["O", 0.5602, 0.892, 0.0469], ["Ti", 0.5515, 0.9814, 0.9344], ["O", 0.9554, 0.3708, 0.6817], ["O", 0.9648, 0.7667, 0.9921], ["O", 0.4873, 0.5882, 0.2531], ["Ti", 0.1193, 0.7729, 0.4804], ["Si", 0.8398, 0.74, 0.0227], ["O", 0.3795, 0.9473, 0.6061], ["Si", 0.5227, 0.2544, 0.7663], ["Ti", 0.7547, 0.1389, 0.7185], ["Ti", 0.3451, 0.9792, 0.7475], ["Ti", 0.7302, 0.2816, 0.482], ["O", 0.0538, 0.3128, 0.8644], ["Si", 0.8653, 0.646, 0.7008], ["O", 0.2503, 0.875, 0.7638], ["O", 0.9847, 0.4201, 0.4801], ["Ti", 0.7002, 0.4125, 0.8739], ["Ti", 0.731, 0.9878, 0.3578], ["Si", 0.2956, 0.2264, 0.6624], ["O", 0.7033, 0.5637, 0.2627], ["Ti", 0.8316, 0.5398, 0.1993], ["O", 0.2858, 0.1096, 0.7134], ["O", 0.7949, 0.1778, 0.1368], ["O", 0.4494, 0.1716, 0.3159], ["O", 0.6639, 0.9195, 0.8569], ["O", 0.4772, 0.9057, 0.7937], ["O", 0.9494, 0.6278, 0.8069], ["O", 0.2652, 0.7824, 0.4582], ["O", 0.8429, 0.63, 0.0892], ["O", 0.2977, 0.0245, 0.4158], ["O", 0.1575, 0.7108, 0.8303], ["O", 0.7666, 0.1803, 0.5816], ["O", 0.6451, 0.5454, 0.9045], ["O", 0.2151, 0.2198, 0.2948], ["O", 0.6208, 0.7177, 0.3822], ["O", 0.2819, 0.6774, 0.653], ["Ti", 0.8661, 0.2747, 0.2284], ["O", 0.9069, 0.568, 0.6035], ["O", 0.5793, 0.7233, 0.7993], ["O", 0.6633, 0.9251, 0.2402], ["O", 0.0912, 0.5679, 0.0108], ["O", 0.6541, 0.1103, 0.3852], ["O", 0.1035, 0.7905, 0.6265], ["O", 0.3998, 0.0524, 0.9061], ["O", 0.6816, 0.3258, 0.9822], ["O", 0.2878, 0.5451, 0.166], ["O", 0.485, 0.9028, 0.4283], ["O", 0.7939, 0.0006, 0.7124], ["O", 0.2446, 0.2081, 0.9143], ["O", 0.7226, 0.8981, 0.4725], ["O", 0.6092, 0.7292, 0.1668], ["O", 0.6359, 0.8489, 0.6418], ["Si", 0.5928, 0.8461, 0.7655], ["Si", 0.6805, 0.6469, 0.8381], ["O", 0.3983, 0.396, 0.2612], ["O", 0.7437, 0.6052, 0.73], ["O", 0.5847, 0.2751, 0.1814], ["O", 0.9272, 0.958, 0.5475], ["Si", 0.9812, 0.9803, 0.4309], ["O", 0.78, 0.4033, 0.5498], ["Si", 0.4076, 0.9913, 0.4894], ["Si", 0.1348, 0.3129, 0.2446], ["Ti", 0.2039, 0.1368, 0.4165], ["Si", 0.9059, 0.4398, 0.5811], ["O", 0.475, 0.7136, 0.5399], ["O", 0.337, 0.5664, 0.3932], ["O", 0.7766, 0.833, 0.0909], ["O", 0.1109, 0.6292, 0.4577], ["Si", 0.3748, 0.5245, 0.2721], ["O", 0.3915, 0.2032, 0.0757], ["O", 0.2225, 0.3116, 0.7323], ["Ti", 0.5753, 0.8051, 0.4916], ["Ti", 0.1983, 0.4764, 0.0597], ["O", 0.425, 0.2618, 0.67]]}, "run_times": ["r²SCAN and HSE06 on the channel's crystal in our DFT code (4 atoms): 11 s on 16 vCPUs (Intel Xeon).", "melt, quench and vibrations of the glass with PET-MAD, 6 runs (108 atoms): 1,523 to 1,794 s each on 4 vCPUs (AMD EPYC).", "r²SCAN relaxation of the glass in our DFT code, 6 runs (108 atoms): 120 to 545 s each on 16 vCPUs (AMD EPYC, Intel Xeon).", "levels of the glass in our DFT code, once with HSE06 and twice with dielectric-dependent PBE0, 6 runs (108 atoms): 301 to 599 s each on 16 vCPUs (AMD EPYC, Intel Xeon).", "melt and quench of the insulator on the channel with PET-MAD, 10 runs (291 atoms): 601 to 1,738 s each on 16 vCPUs (AMD EPYC, Intel Xeon).", "r²SCAN relaxation of the stack in our DFT code, 10 runs (381 atoms): 398 to 721 s each on 16 vCPUs (AMD EPYC, Intel Xeon)."]}